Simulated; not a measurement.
{"material": "amorphous Hf₇₂Si₂₈ oxynitride with 18% N", "family": "amorphous high-κ oxides", "design": {"base": "Hf", "second": "Si", "second_percent": 28, "third": null, "third_percent": 0, "fourth": null, "fourth_percent": 0, "nitrogen": 18}, "nominal_atomic_percent": {"Hf": 25.4, "N": 11.65, "O": 53.07, "Si": 9.88}, "method": "One cell of this glass, which learned potentials quenched from the melt and DFT then relaxed. One cell's values scatter about the glass's. Springs kept the hot anions from pairing. So fast a quench leaves more disorder than a real glass has, and the composition may really crystallise or unmix. VASP then calculated the cells in r²SCAN+rVV10 at one k-point, without spin. A cell counts as relaxed if no force is over 0.15 eV/Å. A learned potential proposes how the ions follow a strain or a field, and directions in which it slides are pinned. That can leave one cell's modulus a fifth too high. The moduli are Voigt's averages, an upper bound. Neighbours are counted within 1.32 times the cation's usual distance to its three nearest anions, and their means are over the cations. The mean bond length averages each kind of bond's median. The formation energy is from the elements' crystals and molecules, whose runs had their own cutoff and k-meshes, with no correction. The electrons' responses are plain r²SCAN's. The spectrum is of independent electrons on a finer mesh, with the empty bands raised by HSE06's shift. Tauc's line is fitted where α is 30,000 to 200,000 per cm, and no gap is given where it ends well below the cells' lowest transitions. The index is at 633 nm, from ε∞ in a finite field, with that spectrum's dispersion.", "check_against_measurements": {"summary": "Against measurements on dense films and bulk glasses of oxides and oxynitrides, this method's mean error, and its root-mean-square error in a change, were: density 1% low and 5% (45 cases); Young's modulus 18% low and 21% (29 cases); index 1% high and 3% (34 cases); dielectric constant κ 3% low and 37% (76 cases); Tauc gap 13% low and 23% (31 cases, and 1 with no value). Over amorphous materials of all sorts, they were 1% high and 2% for 50 bond lengths, and 1% high and 13% for 53 coordination numbers. No formation energy or thermal conductivity was compared.", "properties": {"density": {"bar": "met", "least_change_taken_as_resolved": "12%"}, "Young's modulus": {"bar": "missed, with an error in a change of 21% (23% among films), against a bar of 11% and 64% for predicting no change", "least_change_taken_as_resolved": "26%"}, "refractive index": {"bar": "missed, with an error in a change of 4.1% among films, against a bar of 3.5% and 19% for predicting no change", "least_change_taken_as_resolved": "7%"}, "dielectric constant κ": {"bar": "missed, with an error in a change of 37% (45% among films), against a bar of 15% and 90% for predicting no change", "least_change_taken_as_resolved": "57%"}, "Tauc gap": {"bar": "missed, with an error in a change of 23%, against a bar of 9% and 39% for predicting no change", "least_change_taken_as_resolved": "26%"}, "mean bond length": {"bar": "missed, with an error in a change of 2.7% among films, against a bar of 2% and 22% for predicting no change", "least_change_taken_as_resolved": "4%"}, "mean coordination number": {"bar": "missed, with an error in a change of 13% (15% among films), against a bar of 10% and 69% for predicting no change", "least_change_taken_as_resolved": "17%"}}}, "atoms_in_the_cell": {"Hf": 26, "N": 12, "O": 54, "Si": 10}, "density_g_per_cm3": 7.929, "youngs_modulus_gpa": 140.277, "mean_coordination": 5.806, "mean_bond_length_angstrom": 2.043, "formation_energy_ev_per_atom": -3.099, "bulk_modulus_gpa": 127.942, "shear_modulus_gpa": 53.246, "failures": [], "structure_from_the_learned_potential": {"cubic_cell_side_angstrom": 10.784, "positions_angstrom": {"Hf": [[2.783, 0.03, 2.404], [3.609, 6.675, 2.09], [1.532, 2.155, 0.392], [9.437, 8.419, 9.587], [3.046, 3.555, 8.688], [6.725, 5.508, 1.978], [3.753, 3.212, 3.154], [0.601, 7.497, 2.644], [5.654, 2.085, 7.531], [9.044, 5.256, 4.378], [8.377, 5.111, 10.09], [4.222, 10.279, 6.305], [2.644, 7.733, 5.477], [10.192, 7.126, 6.95], [2.167, 1.63, 5.585], [1.373, 5.917, 10.063], [7.701, 2.596, 2.515], [0.213, 10.045, 4.972], [0.278, 0.716, 8.593], [7.721, 10.269, 7.278], [7.077, 10.757, 10.523], [8.391, 8.448, 1.776], [6.476, 7.521, 4.669], [3.522, 0.457, 9.508], [6.881, 7.176, 7.701], [0.169, 10.212, 0.811]], "N": [[4.737, 2.471, 9.707], [10.358, 5.714, 2.933], [8.531, 6.423, 8.577], [0.545, 9.601, 9.353], [8.882, 9.955, 0.175], [2.29, 10.753, 0.372], [7.061, 1.804, 0.635], [3.793, 1.421, 6.991], [1.968, 1.8, 9.072], [10.292, 8.117, 1.03], [4.696, 7.381, 0.415], [3.266, 9.737, 8.071]], "O": [[1.412, 8.023, 7.139], [7.37, 4.345, 3.624], [7.477, 2.806, 6.849], [7.434, 8.972, 8.912], [0.228, 7.969, 4.909], [3.247, 1.963, 1.641], [1.765, 3.086, 3.892], [4.737, 4.058, 7.416], [3.517, 5.466, 9.561], [1.156, 4.855, 8.253], [6.585, 9.258, 1.222], [10.337, 5.27, 0.104], [5.132, 7.274, 8.514], [6.103, 0.328, 6.288], [4.54, 8.401, 5.274], [9.483, 8.902, 7.445], [3.543, 1.186, 4.095], [0.812, 0.33, 6.669], [10.246, 2.979, 7.194], [7.917, 6.784, 3.234], [2.404, 9.906, 5.2], [1.953, 3.38, 6.564], [4.983, 10.158, 10.527], [5.691, 3.413, 1.938], [3.484, 4.79, 2.049], [9.067, 0.986, 8.022], [7.112, 9.202, 3.771], [3.316, 5.99, 6.175], [7.483, 1.006, 3.595], [10.585, 1.244, 10.537], [8.901, 10.467, 5.472], [0.421, 3.427, 1.754], [1.8, 6.727, 1.146], [0.405, 1.208, 4.457], [8.597, 4.213, 1.382], [0.748, 1.144, 2.133], [6.855, 8.635, 6.378], [8.601, 3.394, 9.162], [4.562, 4.042, 4.807], [1.17, 9.555, 2.804], [9.615, 2.999, 3.57], [1.947, 3.968, 10.462], [2.588, 7.675, 9.515], [8.463, 6.687, 5.734], [7.771, 6.727, 0.675], [9.415, 9.897, 3.098], [0.094, 7.056, 8.964], [2.424, 7.124, 3.631], [4.076, 9.244, 2.174], [6.439, 4.533, 10.69], [5.955, 6.013, 6.101], [5.412, 6.574, 3.119], [10.618, 5.202, 5.955], [6.619, 0.683, 8.674]], "Si": [[5.86, 2.956, 0.19], [4.107, 6.958, 9.672], [4.615, 5.024, 6.088], [8.151, 10.41, 4.025], [5.022, 8.979, 0.875], [10.188, 4.68, 1.633], [0.571, 4.138, 6.946], [8.758, 2.6, 7.786], [1.884, 8.825, 8.53], [0.372, 2.395, 3.224]]}}, "structure_relaxed_by_dft": {"cubic_cell_side_angstrom": 10.763, "positions_angstrom": {"Hf": [[2.787, 0.015, 2.411], [3.586, 6.678, 2.075], [1.529, 2.161, 0.402], [9.436, 8.414, 9.568], [3.027, 3.565, 8.66], [6.669, 5.465, 1.984], [3.76, 3.199, 3.142], [0.599, 7.476, 2.67], [5.645, 2.109, 7.488], [8.985, 5.229, 4.385], [8.352, 5.111, 10.09], [4.251, 10.252, 6.27], [2.622, 7.729, 5.469], [10.175, 7.101, 6.948], [2.173, 1.606, 5.573], [1.376, 5.912, 10.049], [7.68, 2.586, 2.507], [0.209, 10.027, 4.957], [0.271, 0.735, 8.585], [7.698, 10.262, 7.241], [7.062, 10.733, 10.484], [8.349, 8.385, 1.791], [6.428, 7.512, 4.653], [3.525, 0.459, 9.464], [6.924, 7.182, 7.665], [0.166, 10.199, 0.84]], "N": [[4.727, 2.459, 9.669], [10.32, 5.706, 2.956], [8.56, 6.417, 8.571], [0.553, 9.594, 9.322], [8.86, 9.916, 0.176], [2.299, 10.72, 0.384], [7.05, 1.8, 0.627], [3.792, 1.406, 6.988], [1.963, 1.801, 9.065], [10.266, 8.111, 1.049], [4.697, 7.372, 0.402], [3.275, 9.699, 8.032]], "O": [[1.389, 8.016, 7.114], [7.317, 4.305, 3.634], [7.488, 2.837, 6.823], [7.425, 8.959, 8.877], [0.241, 7.95, 4.886], [3.239, 1.961, 1.631], [1.776, 3.08, 3.881], [4.721, 4.061, 7.401], [3.518, 5.434, 9.575], [1.185, 4.887, 8.212], [6.584, 9.249, 1.218], [10.308, 5.279, 0.112], [5.166, 7.186, 8.48], [6.112, 0.379, 6.234], [4.518, 8.388, 5.223], [9.441, 8.874, 7.404], [3.567, 1.182, 4.086], [0.802, 0.334, 6.664], [10.257, 2.965, 7.249], [7.876, 6.727, 3.241], [2.406, 9.916, 5.198], [1.956, 3.361, 6.547], [4.968, 10.145, 10.506], [5.686, 3.378, 1.943], [3.517, 4.785, 2.03], [9.033, 0.982, 8.021], [7.154, 9.149, 3.733], [3.299, 5.993, 6.168], [7.459, 0.983, 3.565], [10.558, 1.236, 10.535], [8.88, 10.458, 5.465], [0.407, 3.425, 1.757], [1.78, 6.719, 1.147], [0.398, 1.218, 4.466], [8.567, 4.205, 1.395], [0.753, 1.146, 2.145], [6.785, 8.662, 6.345], [8.558, 3.386, 9.17], [4.548, 4.032, 4.802], [1.182, 9.536, 2.813], [9.589, 2.997, 3.577], [1.911, 3.967, 10.43], [2.604, 7.638, 9.468], [8.417, 6.681, 5.759], [7.731, 6.703, 0.688], [9.443, 9.891, 3.102], [0.117, 7.06, 8.954], [2.423, 7.105, 3.63], [4.078, 9.208, 2.179], [6.407, 4.529, 10.69], [5.94, 6.009, 6.069], [5.383, 6.575, 3.105], [10.569, 5.174, 5.947], [6.581, 0.682, 8.636]], "Si": [[5.842, 2.942, 0.176], [4.127, 6.923, 9.642], [4.601, 5.028, 6.076], [8.155, 10.388, 4.008], [5.022, 8.963, 0.869], [10.154, 4.686, 1.641], [0.584, 4.133, 6.932], [8.743, 2.601, 7.789], [1.884, 8.8, 8.506], [0.37, 2.4, 3.229]]}}, "run_times": ["melt and quench on the learned potential PET-MAD-S 1.6 (with VASP's single points, to correct its pressure), 6 runs (102 atoms): 6,041 to 6,785 s each on 4 vCPUs (AMD EPYC).", "r²SCAN+rVV10 relaxation in VASP, 6 runs (102 atoms): 452 to 804 s each on 16 vCPUs (AMD EPYC, Intel Xeon).", "r²SCAN response to a field in VASP, 4 runs (102 atoms): 823 to 1,885 s each on 16 vCPUs (AMD EPYC, Intel Xeon).", "r²SCAN+rVV10 force constants in VASP, 4 runs (102 atoms): 500 to 725 s each on 16 vCPUs (AMD EPYC, Intel Xeon).", "r²SCAN+rVV10 elastic constants in VASP, 6 runs (102 atoms): 852 to 1,922 s each on 16 vCPUs (AMD EPYC).", "HSE06 levels in VASP, 4 runs (102 atoms): 266 to 299 s each on 16 vCPUs (AMD EPYC).", "r²SCAN optical spectrum in VASP, 4 runs (102 atoms): 522 to 817 s each on 16 vCPUs (AMD EPYC)."]}